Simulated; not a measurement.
{"material": "amorphous Si₆₃Al₃₇ oxynitride with 43% N", "family": "silicate glasses and oxynitrides", "design": {"base": "Si", "second": "Al", "second_percent": 37, "third": null, "third_percent": 0, "fourth": null, "fourth_percent": 0, "nitrogen": 43}, "nominal_atomic_percent": {"Al": 14.84, "N": 25.76, "O": 34.14, "Si": 25.26}, "method": "One cell of this glass, which learned potentials quenched from the melt and DFT then relaxed. One cell's values scatter about the glass's. Springs kept the hot anions from pairing. So fast a quench leaves more disorder than a real glass has, and the composition may really crystallise or unmix. VASP then calculated the cells in r²SCAN+rVV10 at one k-point, without spin. A cell counts as relaxed if no force is over 0.15 eV/Å. A learned potential proposes how the ions follow a strain or a field, and directions in which it slides are pinned. That can leave one cell's modulus a fifth too high. The moduli are Voigt's averages, an upper bound. Neighbours are counted within 1.32 times the cation's usual distance to its three nearest anions, and their means are over the cations. The mean bond length averages each kind of bond's median. The formation energy is from the elements' crystals and molecules, whose runs had their own cutoff and k-meshes, with no correction. The electrons' responses are plain r²SCAN's. The spectrum is of independent electrons on a finer mesh, with the empty bands raised by HSE06's shift. Tauc's line is fitted where α is 30,000 to 200,000 per cm, and no gap is given where it ends well below the cells' lowest transitions. The index is at 633 nm, from ε∞ in a finite field, with that spectrum's dispersion.", "check_against_measurements": {"summary": "Against measurements on dense films and bulk glasses of oxides and oxynitrides, this method's mean error, and its root-mean-square error in a change, were: density 1% low and 5% (45 cases); Young's modulus 18% low and 21% (29 cases); index 1% high and 3% (34 cases); dielectric constant κ 3% low and 37% (76 cases); Tauc gap 13% low and 23% (31 cases, and 1 with no value). Over amorphous materials of all sorts, they were 1% high and 2% for 50 bond lengths, and 1% high and 13% for 53 coordination numbers. No formation energy or thermal conductivity was compared.", "properties": {"density": {"bar": "met", "least_change_taken_as_resolved": "12%"}, "Young's modulus": {"bar": "missed, with an error in a change of 21% (23% among films), against a bar of 11% and 64% for predicting no change", "least_change_taken_as_resolved": "26%"}, "refractive index": {"bar": "missed, with an error in a change of 4.1% among films, against a bar of 3.5% and 19% for predicting no change", "least_change_taken_as_resolved": "7%"}, "dielectric constant κ": {"bar": "missed, with an error in a change of 37% (45% among films), against a bar of 15% and 90% for predicting no change", "least_change_taken_as_resolved": "45%"}, "Tauc gap": {"bar": "missed, with an error in a change of 23%, against a bar of 9% and 39% for predicting no change", "least_change_taken_as_resolved": "26%"}, "mean bond length": {"bar": "missed, with an error in a change of 2.7% among films, against a bar of 2% and 22% for predicting no change", "least_change_taken_as_resolved": "4%"}, "mean coordination number": {"bar": "missed, with an error in a change of 13% (15% among films), against a bar of 10% and 69% for predicting no change", "least_change_taken_as_resolved": "17%"}}}, "atoms_in_the_cell": {"Al": 15, "N": 25, "O": 33, "Si": 24}, "density_g_per_cm3": 2.883, "youngs_modulus_gpa": 162.282, "mean_coordination": 4.128, "mean_bond_length_angstrom": 1.744, "formation_energy_ev_per_atom": -2.182, "static_dielectric_constant": 7.169, "refractive_index": 1.775, "tauc_gap_ev": 5.384, "bulk_modulus_gpa": 113.388, "shear_modulus_gpa": 64.323, "electronic_dielectric_constant": 3.09, "hse06_gap_between_levels_at_gamma_ev": 4.85, "failures": [], "structure_from_the_learned_potential": {"cubic_cell_side_angstrom": 10.433, "positions_angstrom": {"Al": [[7.344, 5.793, 2.1], [2.517, 8.187, 7.997], [4.158, 3.982, 5.848], [2.049, 7.863, 3.485], [5.2, 2.329, 0.367], [6.951, 2.987, 5.847], [8.992, 4.616, 10.156], [8.469, 0.128, 2.814], [1.238, 5.881, 1.165], [10.063, 9.962, 10.421], [7.729, 9.678, 8.995], [9.655, 7.97, 1.932], [4.484, 6.455, 1.538], [6.287, 4.708, 9.578], [9.944, 7.234, 9.107]], "N": [[2.129, 9.716, 7.095], [3.772, 6.898, 8.194], [9.34, 2.968, 4.51], [0.071, 8.216, 5.921], [7.723, 4.673, 5.932], [8.835, 6.781, 7.63], [4.653, 5.742, 5.75], [7.944, 7.521, 2.298], [8.234, 4.618, 3.104], [6.709, 10.126, 2.646], [3.086, 3.56, 7.224], [3.76, 1.063, 8.439], [8.537, 1.773, 2.133], [8.099, 1.747, 6.529], [6.206, 10.286, 5.318], [4.199, 3.07, 1.668], [3.703, 4.146, 4.099], [2.792, 6.906, 0.549], [3.105, 9.372, 9.545], [8.273, 9.546, 7.234], [9.636, 2.943, 10.41], [2.15, 6.753, 4.976], [6.335, 2.526, 3.841], [1.813, 9.61, 4.185], [0.753, 0.658, 9.349]], "O": [[3.54, 6.752, 3.046], [5.99, 9.699, 8.979], [4.795, 5.526, 10.325], [5.121, 3.241, 9.182], [4.873, 0.654, 0.42], [8.436, 0.538, 10.107], [2.248, 4.968, 9.327], [1.005, 5.402, 6.94], [0.675, 3.211, 8.306], [0.384, 0.808, 5.902], [1.073, 7.506, 8.542], [5.689, 8.018, 3.869], [0.703, 7.105, 2.443], [2.053, 1.554, 2.512], [6.204, 5.796, 7.959], [7.989, 4.414, 8.662], [4.206, 0.571, 3.579], [2.819, 9.306, 1.95], [5.339, 2.803, 6.6], [9.638, 9.729, 1.838], [10.16, 5.958, 0.024], [8.756, 0.274, 4.615], [1.708, 4.366, 1.892], [10.01, 5.808, 4.875], [7.793, 7.906, 5.307], [8.988, 8.611, 9.754], [0.803, 8.673, 0.403], [2.01, 2.579, 0.113], [7.477, 5.312, 0.399], [6.912, 2.747, 0.286], [5.49, 7.855, 1.315], [5.626, 5.208, 2.447], [5.524, 8.077, 6.619]], "Si": [[2.409, 8.613, 0.498], [3.522, 5.88, 4.47], [4.259, 2.584, 7.932], [4.996, 6.632, 7.106], [7.664, 0.187, 6.102], [6.488, 8.438, 2.447], [2.69, 0.159, 3.089], [4.603, 10.329, 9.476], [8.339, 1.981, 0.482], [8.889, 8.112, 6.528], [4.946, 3.745, 3.022], [8.127, 2.936, 3.214], [9.482, 1.598, 5.464], [5.812, 0.637, 3.772], [2.466, 2.936, 1.638], [8.914, 4.673, 4.687], [6.271, 8.526, 5.272], [3.407, 6.068, 9.587], [1.752, 4.333, 7.882], [7.816, 5.466, 7.405], [1.092, 9.711, 5.754], [0.628, 2.338, 9.691], [2.21, 0.197, 8.528], [0.717, 6.549, 5.783]]}}, "structure_relaxed_by_dft": {"cubic_cell_side_angstrom": 10.407, "positions_angstrom": {"Al": [[7.331, 5.794, 2.096], [2.515, 8.159, 7.964], [4.14, 3.958, 5.821], [2.056, 7.856, 3.472], [5.182, 2.316, 0.363], [6.93, 2.988, 5.826], [8.963, 4.601, 10.135], [8.468, 0.122, 2.823], [1.234, 5.855, 1.175], [10.03, 9.937, 10.397], [7.704, 9.642, 8.982], [9.66, 7.956, 1.898], [4.48, 6.441, 1.531], [6.27, 4.7, 9.555], [9.928, 7.216, 9.09]], "N": [[2.138, 9.69, 7.072], [3.761, 6.868, 8.172], [9.335, 2.977, 4.509], [0.065, 8.215, 5.908], [7.703, 4.674, 5.904], [8.825, 6.763, 7.613], [4.654, 5.712, 5.729], [7.941, 7.521, 2.279], [8.24, 4.614, 3.08], [6.702, 10.121, 2.63], [3.077, 3.542, 7.204], [3.753, 1.054, 8.428], [8.553, 1.769, 2.142], [8.075, 1.754, 6.521], [6.184, 10.277, 5.302], [4.183, 3.069, 1.658], [3.677, 4.132, 4.082], [2.782, 6.878, 0.546], [3.088, 9.337, 9.528], [8.248, 9.528, 7.229], [9.609, 2.93, 10.386], [2.164, 6.763, 4.983], [6.319, 2.529, 3.827], [1.806, 9.595, 4.18], [0.74, 0.64, 9.326]], "O": [[3.528, 6.731, 3.029], [5.971, 9.657, 8.966], [4.779, 5.502, 10.305], [5.125, 3.229, 9.15], [4.846, 0.642, 0.438], [8.404, 0.527, 10.091], [2.229, 4.941, 9.304], [0.996, 5.371, 6.909], [0.66, 3.183, 8.267], [0.396, 0.827, 5.908], [1.078, 7.475, 8.51], [5.669, 8.016, 3.84], [0.713, 7.083, 2.441], [2.034, 1.545, 2.5], [6.191, 5.787, 7.939], [7.972, 4.393, 8.636], [4.194, 0.57, 3.556], [2.792, 9.261, 1.953], [5.323, 2.783, 6.574], [9.636, 9.715, 1.834], [10.138, 5.939, 0.033], [8.739, 0.282, 4.619], [1.683, 4.339, 1.891], [9.992, 5.816, 4.861], [7.757, 7.886, 5.304], [8.958, 8.58, 9.733], [0.776, 8.622, 0.4], [2.006, 2.563, 0.098], [7.453, 5.305, 0.396], [6.89, 2.737, 0.323], [5.48, 7.843, 1.294], [5.616, 5.199, 2.449], [5.475, 8.071, 6.588]], "Si": [[2.388, 8.572, 0.498], [3.514, 5.869, 4.461], [4.251, 2.57, 7.909], [4.984, 6.615, 7.082], [7.638, 0.195, 6.099], [6.486, 8.434, 2.423], [2.678, 0.156, 3.082], [4.585, 10.289, 9.466], [8.32, 1.97, 0.496], [8.86, 8.098, 6.515], [4.931, 3.736, 3.015], [8.121, 2.935, 3.206], [9.465, 1.614, 5.474], [5.8, 0.648, 3.756], [2.456, 2.921, 1.628], [8.903, 4.679, 4.668], [6.24, 8.522, 5.249], [3.39, 6.04, 9.562], [1.739, 4.308, 7.856], [7.802, 5.452, 7.384], [1.089, 9.697, 5.745], [0.613, 2.32, 9.661], [2.202, 0.192, 8.507], [0.723, 6.551, 5.777]]}}, "run_times": ["melt and quench on the learned potential PET-MAD-S 1.6 (with VASP's single points, to correct its pressure), 6 runs (97 to 105 atoms): 5,355 to 7,822 s each on 4 vCPUs (AMD EPYC).", "r²SCAN+rVV10 relaxation in VASP, 6 runs (97 to 105 atoms): 153 to 787 s each on 16 vCPUs (AMD EPYC, Intel Xeon).", "r²SCAN response to a field in VASP, 4 runs (97 to 105 atoms): 560 to 1,214 s each on 16 vCPUs (AMD EPYC).", "r²SCAN+rVV10 force constants in VASP, 4 runs (97 to 105 atoms): 320 to 620 s each on 16 vCPUs (AMD EPYC, Intel Xeon).", "r²SCAN+rVV10 elastic constants in VASP, 6 runs (97 to 105 atoms): 544 to 832 s each on 16 vCPUs (AMD EPYC, Intel Xeon).", "HSE06 levels in VASP, 4 runs (97 to 105 atoms): 96 to 132 s each on 16 vCPUs (AMD EPYC).", "r²SCAN optical spectrum in VASP, 4 runs (97 to 105 atoms): 319 to 466 s each on 16 vCPUs (AMD EPYC, Intel Xeon)."]}